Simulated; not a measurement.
{"formula": "SrMgAu11", "space_group": "C2/m", "property": "Bader charges", "method": {"name": "r²SCAN, with Bader's analysis of the density", "program": "our DFT code", "known_error": "In our tests on over 100 crystals, our DFT code's and VASP's mean charges of an element differed by 0.01 e in the median, and by about 0.3 e at most, in perchlorates, where our DFT code's match a calculation with all the electrons."}, "notes": ["Sites are numbered by element in the order of the structure's list, and are given only where an element's atoms differ by 0.05 e or more.", "A Bader charge is not an oxidation state: in a salt it's usually smaller, and in an alloy it also counts how the atoms share the space.", "Our own script averages the atoms' charges, and gives any maximum of the density on a bond between two like atoms of a non-metal or metalloid to those atoms.", "Electrons between the atoms, as in an electride, count as an atom's unless the density has a maximum there.", "The values leave out spin–orbit coupling."], "values": {"mean_charges_e": {"Sr": 1.51, "Mg": 1.64, "Au": -0.29}, "charges_of_unlike_sites_e": {"Au1": -0.37, "Au2": -0.14, "Au3": -0.34, "Au4": -0.29}, "mean_basin_volumes_Å3": {"Sr": 18.1, "Mg": 5.3, "Au": 20.7}}, "structure": {"cell": {"a": 5.595, "b": 13.181, "c": 7.357, "beta": 112.51}, "sites": [["Sr", "2a", 0, 0, 0], ["Mg", "2c", 0, 0, 0.5], ["Au", "2d", 0, 0.5, 0.5], ["Au", "4e", 0.25, 0.25, 0], ["Au", "8j", 0.1181, 0.3921, 0.2218], ["Au", "8j", 0.1644, 0.1721, 0.3503]], "relaxed_in": "r²SCAN", "starting_structure": "a calculated one from the Alexandria database"}, "ground_state": {"method": "r²SCAN", "program": "our DFT code", "energy_above_hull_meV_per_atom": 34, "magnetic_order": "none"}, "run_times": {"this_property": ["Our DFT code, r²SCAN single point with Bader charges (13 atoms, 420 k-points): 15 s on 16 vCPUs (AMD EPYC)."]}}